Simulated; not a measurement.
{"formula": "TiV2Se4", "space_group": "Fdd2", "property": "magnetic ground state among collinear orders", "method": {"name": "r²SCAN", "program": "dft", "known_error": "On insulators without a U in our tests, it told rightly whether a magnet has a net moment or is an antiferromagnet in 124 of 135, missed measured ordered moments by 0.4 μB on average, and gave an order to 9 of 22 that really have none. Its competing phases and elements may have used any of our builds. Put on one zero, their energies agreed within 0.13 meV per atom in nine of ten, but about one magnetic run in fifty ended in another state."}, "notes": ["The moments are spins alone, and a site's is that within a sphere whose radius is about 0.4 of its atom's shortest bond."], "caution": "Some of these results are doubtful; see the notes after them.", "values": {"magnetic_order": "antiferromagnetic", "kind_of_order_is_decided_in_this_method": true, "net_moment_μB_per_formula_unit": 0.0, "site_moments_μB": {"V": [2.18, -2.18]}, "list_of_orders": [{"order": "spins opposed in all of the Ti–V pairs at 3.10 Å, half of the V–V pairs at 3.83 Å, none of the Ti–V pairs at 4.57 Å, half of the V–V pairs at 4.57 Å, none at 4.62 Å and all at 4.85 Å", "energy_meV_per_magnetic_atom": -24}, {"order": "the ground state's order (spins opposed in all of the V–V pairs at 3.83 Å, none at 4.57 Å, all at 4.62 Å and all at 4.85 Å)", "energy_meV_per_magnetic_atom": -21}, {"order": "spins opposed in half of the Ti–V pairs at 3.10 Å, all of the V–V pairs at 3.83 Å, half of the Ti–V pairs at 4.57 Å, half of the V–V pairs at 4.57 Å, half at 4.62 Å and half at 4.85 Å (0.2 μB on Ti)", "energy_meV_per_magnetic_atom": -16.0}, {"order": "parallel spins (0.6 μB on Ti)", "energy_meV_per_magnetic_atom": 0}]}, "structure": {"cell": {"a": 11.91, "b": 12.646, "c": 7.482}, "sites": [["Ti", "8a", 0, 0, 0], ["V", "16b", 0.0033, 0.2429, 0.7854], ["Se", "16b", 0.1218, 0.3297, 0.0312], ["Se", "16b", 0.1235, 0.0843, 0.2813]], "relaxed_in": "r²SCAN", "starting_structure": "a calculated one from the Alexandria database"}, "ground_state": {"method": "r²SCAN", "program": "dft", "energy_above_hull_meV_per_atom": 21}, "notes_on_the_results": {"notes": ["By their coarse meshes of k-points, the list's energies can be several meV off.", "With no atom moved, an order that alternates from cell to cell lies 1.9 meV per V lower than the order that the search found.", "The crystal's relaxation began in space group Cc with 14 atoms in the primitive cell, and ended within 0.03 Å of the higher symmetry of space group Fdd2.", "Spins are opposed in all of the V–V pairs at 3.75 Å and in none at 4.61 Å. The spins form (111) layers 1.3 to 1.5 Å apart, two up and two down.", "This is the lowest state found from 19 collinear starts. The list's distances and energies, per V, are from rougher runs with fewer k-points, on the structure relaxed from parallel spins. With the two compared states relaxed and with the full k-points, this state lies 42 meV per V below parallel spins. The order that is lowest in the list has no final run to set against this one, so the pattern of the opposed spins is in doubt. The list leaves out further states, from −14.4 up.", "Without a U, the gap in r²SCAN of a compound with moments on an open d shell can be several times too narrow."]}}